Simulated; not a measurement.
{"formula": "C16H8F4N2S2", "space_group": "P2_1/c", "property": "point defect", "of": {"defect": "Cl on F's site", "site": ["F", "4e", 0.1747, 0.0522, 0.1117]}, "method": {"name": "DD-RSH-CAM supercell at one k-point, with the atoms held where r²SCAN+rVV10 left them after a search in PBEsol, and corrected for its size", "program": "VASP 6.6.1, with our DFT code for the band gap and the permittivities, and pydefect 0.10.1 for the correction"}, "notes": ["Charges from +2 to −2 were calculated, in a supercell of 128 atoms whose images lie 9.3 Å apart. There, at one mean-value k-point, away from Γ, VASP relaxed 15 defect structures with PBEsol, and then, with r²SCAN+rVV10, the best at each charge that the defect held. A relaxation stops, often at its first step in the second functional, once it is predicted to gain under 4 meV more in the first or 8 meV in the second, and that gain is counted. One that runs out of steps may have up to 50 meV left. The size correction (after Kumagai and Oba) uses a static permittivity of 3.2 to 3.7 by axis. Of two sites it is on the one that is lowest at a charge of 0, by 0.03 eV in PBEsol. Its other charges were started only there, and on another site its levels may differ.", "An electron that might trap itself beside it wasn't sought. Only the nearest neighbours are listed, so longer bonds may be left out.", "In our tests on seven alkali halides, DD-RSH-CAM's gap was within 0.45 eV of the measured one in five, and 0.8 and 1.3 eV too wide in the two fluorides. So this gap may be too wide, and levels may lie nearer one edge or both than is given.", "The remaining notes are on the crystal's structure and ground state.", "In a crystal of molecules, the gap in r²SCAN+rVV10 was typically 35 to 45% narrower than by G₀W₀ in our tests."], "caution": "Some of these results are doubtful; see the notes after them.", "values": {"host_band_gap_eV": 5.31, "stable_charges": [0], "transition_levels": []}, "structure": {"cell": {"a": 5.6, "b": 7.469, "c": 16.938, "beta": 92.32}, "sites": [["C", "4e", 0.0177, 0.0283, 0.3448], ["C", "4e", 0.0308, 0.0474, 0.7287], ["C", "4e", 0.1619, 0.6306, 0.1224], ["C", "4e", 0.2504, 0.0145, 0.7674], ["C", "4e", 0.3259, 0.6333, 0.5126], ["C", "4e", 0.3352, 0.0234, 0.057], ["C", "4e", 0.4118, 0.5953, 0.2305], ["C", "4e", 0.495, 0.6538, 0.4552], ["H", "4e", 0.1026, 0.6293, 0.7442], ["H", "4e", 0.1883, 0.01, 0.3761], ["H", "4e", 0.2959, 0.0734, 0.8245], ["H", "4e", 0.4173, 0.1289, 0.2407], ["N", "4e", 0.3707, 0.6665, 0.1586], ["S", "4e", 0.1014, 0.7069, 0.0242], ["F", "4e", 0.1747, 0.0522, 0.1117], ["F", "4e", 0.5, 0.6978, 0.9114]], "relaxed_in": "r²SCAN+rVV10", "starting_structure": "a measured one from the Crystallography Open Database"}, "ground_state": {"method": "r²SCAN+rVV10", "program": "our DFT code", "energy_above_hull_meV_per_atom": 362, "magnetic_order": "none"}, "notes_on_the_results": {"notes": ["VASP then ran DD-RSH-CAM on one of the defect's structures and on the perfect cell, with the atoms held. Those are the states that were stable in r²SCAN or might become so, and the hybrid hasn't tested any other charge. The valence-band top is the perfect cell's highest level, moved by r²SCAN's step from its k-point to the true top, and the gap of 5.3 eV is DD-RSH-CAM's by our DFT code. DD-RSH-CAM's share of exact exchange falls from 100% at short range to 33% at long range, which is the inverse of the crystal's electronic permittivity, and is half way between at 0.4 Å.", "The defect is neutral at every Fermi level, with no level found in the gap. No positive state was found to be stable in the gap. No negative state was found to be stable in the gap.", "Counting from the valence-band top, the study from r²SCAN+rVV10's energies, in HSE06's gap of 3.8 eV, has no level in the gap.", "At a charge of 0, it has 1 C at 1.70 Å, where F had 1 C at 1.33 Å, and lies 0.3 Å off the site.", "At a charge of 0, DD-RSH-CAM leaves a force of 0.9 eV/Å, net of any in the perfect cell, on an atom, so that state might gain up to some tenths of an eV by relaxing.", "The remaining notes are on the crystal's structure and ground state.", "Its volume ends 7% smaller than in the measured structure from which it began. The calculation leaves out thermal and zero-point expansion."], "on_the_method": {"known_error": "This sort of defect wasn't checked systematically, but donors' levels deeper than 0.1 eV were 0.4 eV from measured ones on average, and anion vacancies' 0.2 eV."}}, "run_times": {"this_property": ["Our DFT code, r²SCAN DFPT permittivity and Born charges with their ground state (64 atoms, 12 k-points, further k-points of its own for the field's response): 56 s on 16 vCPUs (Intel Xeon).", "Our DFT code, RPA@r²SCAN dielectric matrix at one q-point with its ground state (64 atoms, 2 k-points, 2,953 empty bands, 100 eV screening cutoff): 9.4 min on 16 vCPUs (Intel Xeon).", "Our DFT code, DD-RSH-CAM single point (64 atoms, 8 k-points): 1.9 min on 32 vCPUs (Intel Xeon).", "Our DFT code, DD-RSH-CAM's screened stand-in single point with band energies (64 atoms, 8 k-points, bands at 2 k-points): 2.7 min on 32 vCPUs (Intel Xeon).", "Our DFT code, r²SCAN single point, 2 runs (64 atoms): 9 s (12 k-points) and 23 s (70 k-points) on 16 vCPUs (Intel Xeon).", "Our DFT code, r²SCAN single point with band energies, 4 runs (64 atoms): from 18 s (30 k-points, bands at 4 k-points) to 41 s (12 k-points, bands at 57 k-points) on 16 vCPUs (Intel Xeon), summing to 1.8 min.", "Our DFT code, HSE06 single point with band energies (64 atoms, 8 k-points, bands at 2 k-points): 2.0 min on 32 vCPUs (Intel Xeon).", "Our DFT code, r²SCAN DFPT Γ-point phonons, permittivity and Born charges with their ground state (64 atoms, 12 k-points, further k-points of its own for the field's response): 4.2 min on 16 vCPUs (Intel Xeon).", "pydefect, finite-size charge corrections, 12 runs: 3 to 7 s each on 4 vCPUs (Intel Xeon), summing to 47 s.", "Its runs, timed or not, include those on the perfect crystal, and the semilocal search for the defect's structures."]}}